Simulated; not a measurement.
{"formula": "YScZn2Sn2", "space_group": "P6_3/mmc", "property": "Bader charges", "method": {"name": "r²SCAN, with Bader's analysis of the density", "program": "our DFT code", "known_error": "In our tests on over 100 crystals, our DFT code's and VASP's mean charges of an element differed by 0.01 e in the median, and by about 0.3 e at most, in perchlorates, where our DFT code's match a calculation with all the electrons."}, "notes": ["A Bader charge is not an oxidation state: in a salt it's usually smaller, and in an alloy it also counts how the atoms share the space.", "Our own script averages the atoms' charges, and gives any maximum of the density on a bond between two like atoms of a non-metal or metalloid to those atoms.", "Electrons between the atoms, as in an electride, count as an atom's unless the density has a maximum there.", "The values leave out spin–orbit coupling."], "values": {"mean_charges_e": {"Y": 1.63, "Sc": 1.49, "Zn": -0.44, "Sn": -1.12}, "mean_basin_volumes_Å3": {"Y": 17.6, "Sc": 12.4, "Zn": 18.4, "Sn": 32.3}}, "structure": {"cell": {"a": 4.387, "c": 15.775}, "sites": [["Y", "2a", 0, 0, 0], ["Sc", "2b", 0, 0, 0.25], ["Zn", "4f", "1/3", "2/3", 0.1672], ["Sn", "4f", "1/3", "2/3", 0.6179]], "relaxed_in": "r²SCAN", "starting_structure": "a calculated one from the Open Quantum Materials Database"}, "ground_state": {"method": "r²SCAN", "program": "our DFT code", "energy_above_hull_meV_per_atom": 0, "magnetic_order": "none"}, "run_times": {"this_property": ["Our DFT code, r²SCAN single point with Bader charges (12 atoms, 484 k-points): 32 s on 4 vCPUs (AMD EPYC)."]}}